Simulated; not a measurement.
{"formula": "KH", "space_group": "Fm-3m", "property": "relaxed structure and ground state", "method": {"name": "PBEsol", "program": "VASP 6.6.1", "in_general": "The crystal is relaxed with density functional theory in VASP, a plane-wave PAW code, using PBEsol, a GGA functional, with spin. DFT starts from a learned potential's guess (PET-MAD or PET-OMat) where that lies near the starting structure, and from the starting structure too where the guess goes far. A few collinear magnetic orders are tried wherever a moment survives, and the relaxation keeps the starting symmetry unless such an order lowers it. All this is at 0 K, for perfectly ordered crystals, without zero-point energy, spin–orbit coupling, a Hubbard U or long-range dispersion forces. VASP gives the energies, forces and stresses, and our own optimiser moves the atoms and the cell, with the stress corrected for the finite cutoff."}, "structure": {"cell": {"a": 5.601}, "sites": [["K", "4a", 0, 0, 0], ["H", "4b", 0.5, 0.5, 0.5]], "relaxed_in": "PBEsol", "starting_structure": "a measured one from the Crystallography Open Database", "before_relaxation": {"space_group": "Fm-3m", "cell": {"a": 5.7}, "sites": [["K", "4a", 0, 0, 0], ["H", "4b", 0.5, 0.5, 0.5]]}}, "values": {"volume_Å3_per_atom": 21.96, "density_g_per_cm3": 1.52, "formation_energy_eV_per_atom": -0.224, "band_gap_eV": 3.25, "least_direct_gap_eV": 3.25, "magnetic_order": "none"}, "measured": ["Measured at an unlisted temperature: a = 5.700 Å (Wyckoff, Crystal Structures, volume 1, 1963; COD 9008653). The relaxed volume is 5.1% smaller."], "notes_on_the_results": {"notes": ["Relaxed KH: space group Fm-3m, 2 atoms in the primitive cell, 21.96 Å³ per atom, 1.52 g/cm³", "Neighbours: K has 6 H at 2.80 Å [KH₆ octahedron]. H has 6 K at 2.80 Å. The shortest K–K distance is 3.96 Å.", "Formation energy: −0.224 eV per atom, from bcc K (space group Im-3m) and H₂ molecules.", "Magnetism: no moments survive from a start with parallel spins.", "Band gap (PBEsol): 3.25 eV, direct, at L."]}, "run_times": {"this_calculation": ["VASP, PBEsol single point (2 atoms, 5×5×5 k-mesh, spin-polarised, light settings): 7 s on 16 vCPUs (Intel Xeon).", "The learned potential PET-OMat, finite-difference Hessian to precondition DFT's relaxation, 2 runs (2 atoms): 10 s each on 4 vCPUs (Intel Xeon).", "VASP, PBEsol relaxation, 2 runs (2 atoms, 3 steps): 9 s (5×5×5 k-mesh) and 12 s (432 k-points) on 16 vCPUs (AMD EPYC).", "VASP, PBEsol single point with band energies (2 atoms, 6×6×6 k-mesh, bands at 104 k-points): 12 s on 16 vCPUs (AMD EPYC).", "Together these used 12 vCPU-minutes."]}}